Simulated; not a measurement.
{"formula": "Ra2NiNpO6", "space_group": "Fm-3m", "property": "magnetic ordering temperature, exchange couplings and magnons", "method": {"name": "r²SCAN linear response, with a classical Monte Carlo", "program": "The DFT code and UppASD 6.0.2", "known_error": "On insulators it came within a fifth of the measured ordering temperature for 10 of 16 in our first test, but within a quarter for only 3 of 11 in a second, where it gave 0.5 to 5 times the measured one."}, "notes": ["The spins are turned slightly, with all the electrons free to relax, and the energy is mapped on E = −Σ J e·e over pairs of unit vectors, so a positive J favours parallel spins.", "The response is on a k-mesh of 125 points, with 112 empty bands and a smearing of 0.05 eV.", "The response leaves out the U with which the crystal was relaxed.", "The Curie–Weiss temperature is much rougher than an ordering temperature, and can have the wrong sign where couplings compete.", "For Cr, Mn, Fe and Ni, r²SCAN's couplings are about 1.1 to 1.7 times too strong (judging by Alaei et al., arXiv:2504.15764). Classical spins order too low, which partly hides that in the temperature.", "The remaining notes are on the crystal's structure and ground state.", "Nearly all the compounds of Ra from which the hull is built are copies of like elements' compounds, so a missing competing phase is likelier than usual.", "The ground state's moments on neptunium are the spins alone, without the orbital moments that spin–orbit coupling brings. The real moments on neptunium, and their order, may be quite different, or they may vanish.", "In our tests on oxides, the gap in r²SCAN with a U missed measured ones by 0.5 eV on average, and was about as often too wide as too narrow.", "With spin–orbit coupling a gap in r²SCAN+U is usually too narrow, so it needn't be nearer the real one than the gap without.", "r²SCAN+U can choose the wrong magnetic order, or give one to a crystal that really has none."], "structure": {"cell": {"a": 8.423}, "sites": [["Ra", "8c", 0.25, 0.25, 0.25], ["Ni", "4a", 0, 0, 0], ["Np", "4b", 0.5, 0.5, 0.5], ["O", "24e", 0.2532, 0, 0]], "relaxed_in": "r²SCAN+U (U = 2.4 eV on Ni and 1 eV on Np)", "starting_structure": "a guess, made by putting other elements into another crystal's structure, with its cell estimated from like compounds, by learned potentials and a fit to DFT's volumes"}, "values": {"curie_temperature_K": null}, "ground_state": {"method": "r²SCAN+U", "program": "dft", "energy_above_hull_meV_per_atom": 0, "magnetic_order": "ferromagnetic"}, "notes_on_the_results": {"notes": ["Because of the f moments of Np, none of the figures below is given as a value.", "In this calculation it is an insulator. Its spins are Ni 1.84 and Np 1.16 μB, with what they induce around them. Spin–orbit coupling is left out, and the functional describes the f moments of Np badly, so what follows may be far from the truth.", "The chief couplings in meV, each with the first atom's number of such neighbours: Ni–Np +16.7 (6 at 4.21 Å); Ni–Ni −1.0 (12 at 5.96 Å), +1.2 (6 at 8.42 Å).", "All of one atom's couplings add up to: Ni +95.1, Np +99.0 meV. The model fades them out between 7 and 14 Å, and each sum is of the faded ones, though the chief couplings are given whole.", "In the model this order is stable against every small turn, so no spiral, canting or other order lies lower.", "In a classical Monte Carlo (UppASD) it orders at 273 K, against 375 K in mean field. The Curie–Weiss temperature is +334 K for these classical spins.", "Magnons, by UppASD's linear spin-wave theory without anisotropy: their band is 282 meV wide, and the stiffness D of ħω = Dq² is 403 meV Å². That is an exchange stiffness A of 3.2 pJ/m.", "With the same couplings, quantum spins that all had one S would have mean-field and Curie–Weiss temperatures (S + 1)/S times as large as these classical ones. But the model's moments differ in size, and if the real spins do too, no such factor holds."]}, "run_times": {"this_property": ["r²SCAN single point (10 atoms, 5×5×5 k-mesh, spin-polarised, light settings): 10 s on 4 vCPUs (Intel Xeon).", "r²SCAN single point with exchange couplings (10 atoms, 5×5×5 k-mesh, spin-polarised): 51 s on 16 vCPUs (Intel Xeon).", "UppASD, classical Heisenberg Monte Carlo temperature scan with the model's ground state and spin waves (2 spins and 170 couplings per cell, supercells of some thousands of spins): 20 s on 16 vCPUs (Intel Xeon).", "Together these used 20 vCPU-minutes."]}}